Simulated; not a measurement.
{"formula": "GaCrTaO6", "space_group": "P4_2nm", "property": "band gap", "method": {"name": "HSE06, without phonons or spin–orbit coupling, but for the values that name the coupling", "program": "dft", "known_error": "In our tests on 44 magnetic insulators of 3d metals, HSE06 missed the measured gap, mostly an edge of absorption, by 0.7 eV on average, and was usually too wide."}, "notes": ["HSE06 can hold up moments and open a false gap in a compound that is really a metal, as many with one d electron or a mixed valence are.", "That is with the moments along c, and is only an estimate, since a magnet's band edges may be other states in the two methods.", "The remaining notes are on the crystal's structure and ground state.", "r²SCAN+U can choose the wrong magnetic order, or give one to a crystal that really has none."], "caution": "The crystal's structure or ground state is in some doubt; see the notes after the results.", "structure": {"cell": {"a": 4.56, "c": 8.979}, "sites": [["Ga", "2a", 0, 0, 0], ["Cr", "2a", 0, 0, 0.3315], ["Ta", "2a", 0, 0, 0.6624], ["O", "4c", 0.1937, 0.1937, 0.1705], ["O", "4c", 0.1968, 0.1968, 0.4971], ["O", "4c", 0.2061, 0.2061, 0.8316]], "relaxed_in": "r²SCAN+U (U = 1 eV on Cr)", "starting_structure": "a calculated one from the Alexandria database"}, "values": {"band_gap_eV": 1.82, "gap_type": "direct", "valence_top_at": "Γ", "conduction_bottom_at": "Γ", "least_direct_gap_eV": 1.82, "band_gap_with_spin_orbit_eV": 1.82, "sizes_of_the_largest_moments_within_atomic_spheres_μB": {"Cr": 1.73}}, "ground_state": {"method": "r²SCAN+U", "program": "dft", "energy_above_hull_meV_per_atom": 58, "band_gap_eV": 0.46, "band_gap_with_spin_orbit_eV": 0.46, "magnetic_order": "ferromagnetic", "kind_of_order_is_decided_in_this_method": false}, "notes_on_the_results": {"notes": ["Both edges belong to the majority spin.", "Spin–orbit coupling doesn't change the gap in r²SCAN+U on this structure, and so is taken not to change HSE06's.", "The remaining notes are on the crystal's structure and ground state.", "The magnetic order is undecided, since the lowest states are too close to rank with confidence.", "The gap depends on the order: in r²SCAN+U and on the same k-points, another state, with opposed spins and no net moment, has a gap that is 0.32 eV wider."]}, "run_times": {"this_property": ["HSE06 single point with band energies (18 atoms, 75 k-points, bands at 4 k-points, spin-polarised): 56 s on 16 vCPUs (AMD EPYC)."]}}